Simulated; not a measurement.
{"formula": "Pr2MgGe2", "space_group": "P4/mbm", "property": "relaxed structure and formation energy", "method": {"name": "r²SCAN", "program": "our DFT code", "known_error": "On compounds of trivalent lanthanides with 4f in the core in our tests, it missed measured volumes by 1.5% and five formation enthalpies by 0.1 eV per atom on average. Its competing phases and elements may have used one too. Put on one zero, their energies agreed within 0.13 meV per atom in nine of ten, but about one magnetic run in fifty ended in another state."}, "notes": ["A learned potential took the relaxation's first steps, and DFT finished it. No distortion of lower symmetry was looked for, except any that an order of spins or orbitals brings, so the crystal may be unstable against one.", "The hull is built from a list of measured and predicted phases of these elements, in the same method. Most of those were relaxed by a learned potential and then loosely by DFT, which in a few left the potential's cell as it was.", "The states at the Fermi level are averaged over about 0.1 eV.", "The formation energy is relative to double hcp Pr, hcp Mg and diamond Ge.", "Our list of phases has no other structure of this formula, so none was compared.", "Pr is calculated as trivalent, with its 4f electrons held in the core, so their moment and levels are left out. Its PAW file is pslibrary's, regenerated with an added f projector that was set by agreement with VASP.", "Holding 4f in the core leaves false steps in formation energy from one lanthanide to the next. The energy above the hull mostly cancels these steps. A frozen 4f shell overstates the lanthanides' contraction. In our r²SCAN tests against measured cells, insulators' volumes were typically 2% too large with Pr or Nd and 1 to 2% too small with Dy to Tm, against 0.5% too large with Y, La or Lu."], "structure": {"cell": {"a": 7.517, "c": 4.433}, "sites": [["Pr", "4g", 0.1793, 0.6793, 0], ["Mg", "2b", 0, 0, 0.5], ["Ge", "4h", 0.3809, 0.8809, 0.5]], "relaxed_in": "r²SCAN", "before_relaxation": {"source": "a measured one from the Crystallography Open Database", "space_group": "P4/mbm", "cell": {"a": 7.457, "c": 4.392}, "sites": [["Pr", "4g", 0.1783, 0.6783, 0], ["Mg", "2b", 0, 0, 0.5], ["Ge", "4h", 0.3797, 0.8797, 0.5]]}}, "values": {"formation_energy_eV_per_atom": -0.846, "energy_above_hull_meV_per_atom": 0, "band_gap_eV": 0.0, "states_at_fermi_level_per_eV_per_atom": 0.35, "unenhanced_sommerfeld_coefficient_mJ_per_K2_per_mol_of_atoms": 0.82, "density_g_per_cm3": 5.98, "volume_Å3_per_atom": 25.05, "magnetic_order_without_4f_moments": "none", "dimensions_of_bonding": 3, "is_polar": false, "nearest_neighbours_Å": {"Ge–Ge": 2.53, "Mg–Ge": 3.0, "Pr–Ge": 3.08}, "neighbours": {"Pr": "6 Ge (2 at 3.08 and 4 at 3.19 Å), 4 Mg at 3.54 Å and 5 Pr (1 at 3.81 and 4 at 3.91 Å)", "Mg": "4 Ge at 3.00 Å and 8 Pr at 3.54 Å", "Ge": "1 Ge at 2.53 Å, 2 Mg at 3.00 Å and 6 Pr (2 at 3.08 and 4 at 3.19 Å)"}, "lowest_mixture_of_other_formulas": [{"formula": "Pr4MgGe4", "space_group": "Pnma", "share_of_atoms": 0.6, "formation_energy_eV_per_atom": -0.879, "structure_is_by_analogy": true}, {"formula": "PrMgGe", "space_group": "I4/mmm", "share_of_atoms": 0.4, "formation_energy_eV_per_atom": -0.725, "structure_is_by_analogy": true}], "energy_above_that_mixture_meV_per_atom": -29}, "measured": ["Measured at an unlisted temperature: a = 7.457 Å and c = 4.392 Å (Monatshefte für Chemie 135, 1327, 2004; COD 1536968). The relaxed volume is 2.6% larger. In the measured cell, the relaxed fractional coordinates put every atom within 0.02 Å of its measured place.", "Measured: volume 24.42 Å³/atom (diffraction)."], "notes_on_the_results": {"notes": ["The relaxed crystal is itself among the listed phases, one from the Materials Project, and the Materials Project or the COD lists a sample in its space group.", "No lower state came from starting with parallel spins."]}, "run_times": {"relaxation_and_ground_state": ["Our DFT code, r²SCAN single point, 5 runs (10 atoms): from 6 s (128 k-points, light settings) to 17 s (350 k-points) on 4 vCPUs, summing to 54 s.", "Our DFT code, r²SCAN relaxation (10 atoms, 160 k-points, 4 steps): 8 s on 16 vCPUs (AMD EPYC).", "Our DFT code, r²SCAN single point with band energies (10 atoms, 180 k-points, bands at 118 k-points): 11 s on 16 vCPUs (AMD EPYC).", "Together these used 8.7 vCPU-minutes."]}}